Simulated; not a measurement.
{"formula": "Ca2AlTiSi2O9F", "space_group": "P1", "property": "piezoelectric response", "method": {"name": "r²SCAN, from the Berry phases and stresses of strained cells, the Born charges and the vibrations at Γ, at 0 K", "program": "dft", "known_error": "In our tests of r²SCAN on three crystals like wurtzite, d₃₃ was 2 to 20% from the measured one, and a soft crystal's coefficients, or those whose electrons' and atoms' parts largely cancel, can be much further off."}, "notes": ["The coefficients are the independent ones of one domain, in Voigt's notation, with x along a and y in the plane of a and b. e is for a held strain, and d for a free crystal. Both change sign in the inverted crystal.", "The remaining notes are on the crystal's structure and ground state.", "In a wide-gap oxide of Ti, V, Nb, Ta, Mo or W, the gap in r²SCAN is typically 0 to 15% below the measured edge of absorption, by our tests."], "caution": "The crystal's structure or ground state is in some doubt; see the notes after the results.", "structure": {"cell": {"a": 5.358, "b": 5.423, "c": 7.043, "alpha": 104.78, "beta": 104.12, "gamma": 105.8}, "sites": [["Ca", "1a", 0, 0, 0], ["Ca", "1a", 0.3387, 0.6746, 0.5297], ["Al", "1a", 0.6697, 0.3357, 0.7703], ["Ti", "1a", 0.6754, 0.3291, 0.2452], ["Si", "1a", 0.3473, 0.6474, 0.0104], ["Si", "1a", 0.9886, 0.0255, 0.5226], ["O", "1a", 0.0405, 0.5762, 0.8498], ["O", "1a", 0.2966, 0.0979, 0.6802], ["O", "1a", 0.3574, 0.4466, 0.1506], ["O", "1a", 0.4187, 0.9559, 0.1724], ["O", "1a", 0.5619, 0.6423, 0.8804], ["O", "1a", 0.7423, 0.2687, 0.0132], ["O", "1a", 0.772, 0.0322, 0.6495], ["O", "1a", 0.9148, 0.7136, 0.3686], ["O", "1a", 0.983, 0.2259, 0.3832], ["F", "1a", 0.5948, 0.4032, 0.5255]], "relaxed_in": "r²SCAN", "starting_structure": "a calculated one from the Materials Project"}, "values": {"largest_longitudinal_e_C_per_m2": 0.28, "largest_longitudinal_d_pC_per_N": 1.7, "largest_shear_d_pC_per_N": 2.1, "size_of_hydrostatic_d_pC_per_N": 1.1, "largest_longitudinal_g_mV_m_per_N": 13.0, "largest_thickness_coupling_k2_percent": 0.3, "largest_shear_thickness_coupling_k2_percent": 0.3, "largest_clamped_film_e31f_C_per_m2": 0.23, "largest_harvesting_figure_GPa": 0.4, "e_C_per_m2": {"e11": -0.01, "e12": 0.02, "e13": 0.07, "e14": -0.03, "e15": -0.04, "e16": 0.06, "e21": 0.0, "e22": -0.06, "e23": -0.02, "e24": -0.07, "e25": -0.02, "e26": 0.06, "e31": 0.02, "e32": 0.01, "e33": -0.25, "e34": 0.0, "e35": 0.08, "e36": -0.07}, "d_pC_per_N": {"d11": 0.1, "d12": 0.1, "d13": 0.3, "d14": -0.3, "d15": -0.7, "d16": 0.8, "d21": 0.3, "d22": -0.1, "d23": -0.2, "d24": -0.8, "d25": -0.4, "d26": 0.9, "d31": 0.1, "d32": 0.3, "d33": -1.3, "d34": -0.3, "d35": 1.4, "d36": -0.9}}, "ground_state": {"method": "r²SCAN", "program": "dft", "energy_above_hull_meV_per_atom": 0, "magnetic_order": "none"}, "notes_on_the_results": {"notes": ["Elastic constants, with the atoms free and no field: C₁₁ = 262, C₁₂ = 94.9, C₁₃ = 86.5, C₂₂ = 264, C₂₃ = 73.3, C₃₃ = 218, C₄₄ = 82.8, C₅₅ = 67.1 and C₆₆ = 95.3 GPa, among others.", "The longitudinal e is largest in size along (x, y, z) = (−0.31, −0.12, 0.94), at −0.28 C/m². Of that, +0.10 comes from the electrons with the atoms held, and −0.38 from the atoms' shifts, to which the vibration at 317 cm⁻¹ (62% O and 12% Si, by kinetic energy) gives −0.20.", "A plate's most nearly longitudinal thickness vibration has a coupling k² of up to 0.3%, with the plate's normal along (x, y, z) = (−0.33, 0.00, 0.94). Along it, the static permittivity with the cell held is 14.5, and the stiffness against stretching is 210 GPa. A shear thickness vibration's k² is up to 0.3%, with the normal along (x, y, z) = (−0.77, 0.22, 0.61). Its motion is along (x, y, z) = (0.20, −0.50, 0.84), with an e of 0.17 C/m² in size and a stiffness at zero field of 90.4 GPa. The static permittivity along that normal is 12.7.", "In a film that its substrate holds in the plane, the transverse coefficient e₃₁,f, which is the charge on its faces for a stretch in the plane, is up to 0.23 C/m² in size, with the film's normal along (x, y, z) = (−0.42, −0.32, 0.85). With that normal, e₃₁,f is +0.23 C/m² for a stretch along (x, y, z) = (0.77, −0.62, 0.15), against 0.00 for one across that. Of the +0.23, −0.13 comes from the electrons with the atoms held, and +0.36 from the atoms' shifts. The harvesting figure e₃₁,f²/ε is up to 0.40 GPa, with the normal along (x, y, z) = (−0.42, −0.32, 0.85), where the film's relative permittivity is 15.0.", "In size, the largest longitudinal d is 1.7 pC/N, along (x, y, z) = (−0.45, −0.15, 0.88). The largest voltage coefficient g of a plate with electrodes on its faces, which is d over the free crystal's permittivity, both along its normal, is 13.0 mV m/N, along (x, y, z) = (−0.39, 0.00, 0.92). The largest shear coefficient of any cut is 2.1 pC/N in size, with the field along (x, y, z) = (0.00, −0.57, 0.82), and the shear in a plane that contains the field. The hydrostatic coefficient, which is the polarisation that an equal pressure on all sides gives, is 1.1 pC/N in size.", "The remaining notes are on the crystal's structure and ground state.", "Learned potentials relaxed some other structures of this formula and put them higher, and DFT didn't calculate them, so one may still be lower."]}, "run_times": {"this_property": ["r²SCAN DFPT Γ-point phonons, permittivity and Born charges with their ground state (16 atoms, 60 k-points, further k-points of its own for the field's response): 49 s on 16 vCPUs (AMD EPYC).", "r²SCAN single point with Berry-phase polarisation, 13 runs (16 atoms, 100 k-points): 20 to 27 s each on 4 vCPUs (AMD EPYC), summing to 4.9 min.", "Together these used 33 vCPU-minutes."]}}